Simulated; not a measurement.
{"formula": "ScPdAuSn", "space_group": "F-43m", "property": "relaxed structure and formation energy", "method": {"name": "r²SCAN", "program": "dft", "known_error": "On alloys and other crystals with few anions or none in our tests, it missed measured formation enthalpies by 0.05 eV per atom and volumes by 1.5% on average. Its competing phases and elements may have used any of our builds. Put on one zero, their energies agreed within 0.13 meV per atom in nine of ten, but about one magnetic run in fifty ended in another state."}, "notes": ["A learned potential took the relaxation's first steps, and DFT finished it. No distortion of lower symmetry was looked for, except any that an order of spins or orbitals brings, so the crystal may be unstable against one.", "The values with spin–orbit coupling rest on a further run, with no atom moved. All the others leave it out.", "The hull is built from a list of measured and predicted phases of these elements, in the same method. Most of those were relaxed by a learned potential and then loosely by DFT, which in a few left the potential's cell as it was.", "In our tests the cohesive energies of 22 transition metals missed by 0.4 eV per atom on average, and a compound carries its elements' errors in proportion.", "The states at the Fermi level are averaged over about 0.1 eV.", "The formation energy is relative to hcp Sc (ferromagnetic in r²SCAN, unlike the real metal; the moments lower that metal by about 40 meV per Sc atom), fcc Pd (ferromagnetic in r²SCAN, unlike the real metal; the moments lower that metal by about 10 meV per Pd atom), fcc Au and grey Sn.", "Our list of phases has no other structure of this formula, so none was compared.", "r²SCAN puts grey tin, the reference for Sn, about 0.1 eV per atom too far below white tin, the metal (against the real difference in Mehl et al., arXiv:2010.07168). So a metal's formation energy can be about 0.1 eV too high for each Sn atom, as our fit to measured intermetallics also finds, with a wide scatter. That changes its energy above the hull only where elemental Sn is a competing phase."], "caution": "Some of these results are doubtful; see the notes after them.", "structure": {"cell": {"a": 6.656}, "sites": [["Sc", "4a", 0, 0, 0], ["Pd", "4c", 0.25, 0.25, 0.25], ["Au", "4d", 0.75, 0.75, 0.75], ["Sn", "4b", 0.5, 0.5, 0.5]], "relaxed_in": "r²SCAN", "before_relaxation": {"source": "a calculated one from the Alexandria database", "space_group": "F-43m", "cell": {"a": 6.704}, "sites": [["Sc", "4a", 0, 0, 0], ["Pd", "4c", 0.25, 0.25, 0.25], ["Au", "4d", 0.75, 0.75, 0.75], ["Sn", "4b", 0.5, 0.5, 0.5]]}}, "values": {"formation_energy_eV_per_atom": -0.719, "energy_above_hull_meV_per_atom": 92, "cohesive_energy_eV_per_atom": 4.42, "band_gap_eV": 0.0, "states_at_fermi_level_per_eV_per_atom": 0.37, "unenhanced_sommerfeld_coefficient_mJ_per_K2_per_mol_of_atoms": 0.88, "density_g_per_cm3": 10.52, "volume_Å3_per_atom": 18.43, "magnetic_order": "none", "formation_energy_with_spin_orbit_eV_per_atom": -0.723, "band_gap_with_spin_orbit_eV": 0.0, "states_at_fermi_level_with_spin_orbit_per_eV_per_atom": 0.39, "dimensions_of_bonding": 3, "is_polar": false, "nearest_neighbours_Å": {"Pd–Sn": 2.88, "Sc–Au": 2.88, "Sc–Pd": 2.88}, "neighbours": {"Sc": "4 Pd at 2.88 Å, 4 Au at 2.88 Å and 6 Sn at 3.33 Å", "Pd": "4 Sc at 2.88 Å, 4 Sn at 2.88 Å and 6 Au at 3.33 Å", "Au": "4 Sc at 2.88 Å, 4 Sn at 2.88 Å and 6 Pd at 3.33 Å", "Sn": "4 Pd at 2.88 Å, 4 Au at 2.88 Å and 6 Sc at 3.33 Å"}, "lowest_mixture_of_other_formulas": [{"formula": "ScPd2Sn", "space_group": "Fm-3m", "share_of_atoms": 0.333, "formation_energy_eV_per_atom": -0.888, "structure_is_from": "the Materials Project"}, {"formula": "ScAu2", "space_group": "I4/mmm", "share_of_atoms": 0.25, "formation_energy_eV_per_atom": -0.874, "structure_is_from": "the Materials Project"}, {"formula": "ScAuSn", "space_group": "F-43m", "share_of_atoms": 0.25, "formation_energy_eV_per_atom": -0.852, "structure_is_from": "the Materials Project"}, {"formula": "PdSn", "space_group": "Pnma", "share_of_atoms": 0.167, "formation_energy_eV_per_atom": -0.503, "structure_is_from": "the Materials Project"}], "energy_above_that_mixture_meV_per_atom": 92}, "notes_on_the_results": {"notes": ["In a separate calculation of its elastic constants at 0 K, a strain lowered the structure's energy, so it came out mechanically unstable. These values are for it undistorted.", "No lower state came from starting with parallel or opposed spins."]}, "run_times": {"relaxation_and_ground_state": ["The learned potential PET-MAD, first guess at the structure, which DFT may not use (4 atoms): 11 s on 4 vCPUs (AMD EPYC).", "r²SCAN single point, 8 runs: from 6 s (4 atoms, 5×5×5 k-mesh, spin-polarised) to 18 s (8 atoms, 256 k-points, spin-polarised, light settings) on 4 vCPUs (AMD EPYC), summing to 71 s.", "r²SCAN relaxation, 2 runs (4 atoms): 9 s (8×8×8 k-mesh, 4 steps) and 16 s (14×14×14 k-mesh, 3 steps) on 4 vCPUs (AMD EPYC).", "r²SCAN single point with band energies (4 atoms, 9×9×9 k-mesh, bands at 108 k-points): 11 s on 4 vCPUs (AMD EPYC).", "r²SCAN single point with density of states (4 atoms, 12×12×12 k-mesh): 11 s on 4 vCPUs (AMD EPYC).", "r²SCAN+SOC single point with density of states (4 atoms, 12×12×12 k-mesh): 11 s on 16 vCPUs (AMD EPYC).", "Together these used 12 vCPU-minutes."]}}